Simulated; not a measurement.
{"material": "amorphous SiO₂/largely crystalline HfO₂ with an oxide layer of 50% Eu and 50% Nb", "family": "dipole layers between amorphous silica and largely crystalline hafnia", "design": {"dopant": "Eu", "codopant": "Nb", "share": 50}, "added_cations_1e14_per_cm2": {"Eu": 3.63, "Nb": 3.63}, "method": "Learned potentials made this structure. NEP89 quenched the two films, and PET-MAD relaxed them, and then, with every mass set to 25 u, melted the middle of the stack at 5000 K, held it at 3200 K for 4.5 ps, cooled it to 1400 K in 9 ps and then to 100 K, and relaxed it. r²SCAN in VASP at 420 eV (PAW, Γ point, dipole correction) then relaxed it for up to 12 steps, towards 0.12 eV/Å. Atoms tagged 0 stayed where the potentials put them, and those tagged 2 moved as one body. A threshold shift is the vacuum step of a blank, which is the same stack with a layer of HfO₂, less this stack's. The learned potential is poor for open 4f shells, so it melted Y in place of Eu, and only the DFT relaxation tells the two apart. There Eu is trivalent, with its 4f electrons held in the core, so their levels are left out of the gap. Our DFT code has no PAW file of Eu, Gd or Yb with 4f in the core, so VASP calculated these cells. The undoped ones are our DFT code's.", "check_against_measurements": "This method missed its check: for six elements, differences between mean shifts were 0.32 V off, where 0.25 was allowed and predicting no change gives 0.44. That supports a large change's direction, and not its size. The other quantities are unchecked. No measured shift was compared for Eu. No measured shift was compared for Nb.", "limits": "There is no silicon channel, gate metal or fixed charge, and the layer was put at the interface by hand. The potentials have no explicit long-range electrostatics. PET-MAD's energies favour large dipoles more than r²SCAN's do, so it probably exaggerates differences between layers. The slab's free faces can set its gap. The melt's height is fixed by an assumed volume for each oxide, which the added thickness mostly repeats.", "note": "This is one small glass. Its step scatters from glass to glass by 0.6 to 1.2 V, depending on the layer, so only the mean of many is a prediction. A state's shares are of its weight inside VASP's PAW spheres, and another division would give other shares.", "zero_of_the_shifts": "The blank only adds HfO₂ to HfO₂, which should shift nothing, yet its vacuum step lies 0.26 ± 0.05 V from that of the stack with no layer, for an unknown cause. So the zero of these shifts is unsure by about that much, and those from the blank were mostly more negative than the measured ones. This layer's mean shift is negative from the blank and positive from the stack with no layer, so the calculation doesn't show which way it moves a threshold.", "threshold_shift_of_all_cells_V": {"mean": -0.213, "standard_error": 0.067, "cells": 127, "mean_from_the_stack_with_no_layer": 0.052}, "r2SCAN": {"vacuum_step_hafnia_less_silica_eV": -0.974, "slab_gap_eV": 3.086, "highest_filled_state_shares": {"O": 0.84, "Si": 0.0, "Hf": 0.09, "Nb": 0.0, "Eu": 0.07}, "lowest_empty_state_shares": {"O": 0.14, "Si": 0.01, "Hf": 0.03, "Nb": 0.79, "Eu": 0.04}, "threshold_shift_V": -0.545, "largest_force_left_eV_per_angstrom": 0.311, "dopants": {"Eu": {"effective_coordination_number": 5.29, "oxygen_bond_angstrom": 2.308, "share_of_its_oxygens_on_Si": 0.33, "share_of_its_oxygens_on_Hf": 0.62}, "Nb": {"effective_coordination_number": 5.11, "oxygen_bond_angstrom": 1.967, "share_of_its_oxygens_on_Si": 0.11, "share_of_its_oxygens_on_Hf": 0.74}}, "Si_O_Si_bridges": 42, "oxygens_on_one_Si": 11, "O_O_bonds": 0}, "structure_from_the_learned_potentials": {"cell_angstrom": [10.5, 10.5, 30.0], "elements": "O Si O Si O O O Si O O Si Si O O Si Si O Si O Si O O O O O O Si O O Si Si O Si O O O O O O O O O Si O Si Si Si Si O O O O O O O O Si Si O O O O Si Si O O Si O O O O Si O O Hf O Hf O O O O O O O Hf Hf O Hf O O O O O O O O O O O Hf O Hf O O O Hf Hf O Hf O Hf O O O O Hf O O O O O Hf Hf Hf O Hf O Hf O O O O O Hf Hf O Hf Hf Hf O Hf O Hf O O Nb O O O O O Eu O Nb Nb Eu O O O O Nb O O O Eu Eu O O", "tags": "100110101110011100010110001110011100100000011001011110001000101100111110121121111111111222122111222222212111222122212121222111112221211222211122111111111111111111111111", "positions_angstrom": [[5.122, 3.055, 11.972], [8.084, 5.656, 6.787], [2.458, 1.23, 7.984], [9.56, 5.279, 13.861], [4.082, 6.144, 10.112], [4.621, 7.228, 5.692], [1.48, 0.579, 10.5], [8.967, 0.831, 7.372], [1.209, 8.492, 13.297], [5.959, 7.8, 10.573], [1.432, 2.024, 11.216], [7.81, 8.662, 6.989], [7.625, 8.585, 8.622], [8.489, 6.91, 10.81], [1.412, 7.102, 12.582], [6.561, 9.1, 9.764], [8.011, 5.58, 8.416], [2.859, 3.557, 5.954], [8.404, 7.239, 6.46], [8.729, 7.086, 12.384], [5.014, 1.647, 7.43], [8.401, 0.654, 13.128], [9.636, 3.851, 13.122], [6.356, 9.006, 6.357], [0.539, 3.223, 8.152], [4.599, 8.04, 8.156], [6.285, 3.372, 10.953], [9.42, 4.56, 10.494], [4.908, 6.206, 12.568], [5.016, 5.669, 6.106], [3.93, 6.607, 8.582], [7.231, 10.002, 10.949], [1.231, 7.389, 9.423], [2.235, 2.999, 10.117], [9.648, 1.973, 6.423], [4.716, 5.544, 7.684], [10.324, 2.279, 11.22], [10.43, 6.488, 9.14], [6.643, 5.344, 6.022], [5.637, 10.237, 8.946], [2.336, 6.854, 8.34], [2.965, 3.714, 7.566], [6.07, 1.26, 8.577], [7.732, 2.906, 11.529], [5.407, 6.322, 11.043], [10.417, 3.417, 6.633], [4.815, 8.59, 6.626], [8.464, 10.002, 12.011], [9.85, 0.458, 8.666], [9.784, 9.894, 11.092], [6.118, 4.476, 17.014], [2.39, 5.998, 13.273], [1.636, 7.142, 10.982], [3.967, 4.629, 5.36], [7.546, 1.38, 7.93], [0.984, 8.976, 9.231], [5.608, 3.597, 15.74], [3.644, 0.997, 6.841], [3.87, 9.921, 6.411], [9.304, 4.615, 6.402], [2.113, 2.321, 12.618], [1.226, 3.705, 5.651], [9.034, 5.871, 9.655], [9.248, 3.394, 11.588], [8.76, 9.914, 6.584], [3.258, 1.998, 5.595], [0.237, 10.266, 9.84], [10.306, 6.436, 12.738], [5.998, 2.455, 9.651], [6.355, 5.018, 10.694], [10.153, 5.393, 15.294], [2.073, 2.758, 8.518], [10.482, 2.354, 18.988], [3.256, 9.091, 22.819], [8.049, 1.162, 15.032], [8.583, 7.788, 21.018], [1.504, 7.977, 23.104], [1.371, 7.831, 21.014], [1.53, 2.413, 21.01], [1.424, 2.397, 16.711], [3.122, 2.494, 18.928], [1.535, 6.741, 18.858], [1.432, 5.176, 20.927], [6.74, 10.232, 15.342], [1.59, 3.821, 19.495], [3.01, 6.655, 20.388], [4.966, 2.448, 20.901], [10.255, 0.064, 24.207], [8.503, 4.162, 24.633], [5.002, 4.161, 24.64], [5.006, 7.454, 20.852], [8.506, 1.356, 24.582], [1.506, 9.416, 24.631], [6.95, 7.833, 19.119], [8.62, 10.367, 20.911], [3.428, 4.954, 19.252], [10.254, 9.092, 22.818], [8.503, 9.414, 24.633], [5.004, 6.604, 24.583], [3.256, 5.311, 24.209], [10.251, 1.314, 22.622], [3.256, 0.061, 24.21], [1.501, 6.606, 24.576], [6.721, 2.646, 15.04], [1.5, 1.357, 24.58], [1.3, 8.828, 18.671], [10.385, 6.411, 20.334], [3.184, 6.031, 15.968], [6.754, 0.062, 24.209], [3.257, 3.842, 22.818], [8.502, 2.726, 23.107], [5.059, 10.349, 20.89], [6.75, 3.843, 22.82], [3.256, 1.315, 22.627], [5.005, 9.412, 24.636], [5.038, 3.696, 18.633], [6.749, 6.565, 22.627], [1.608, 10.471, 17.35], [6.752, 9.093, 22.817], [0.04, 4.826, 18.577], [10.254, 6.564, 22.623], [8.503, 7.977, 23.107], [6.753, 5.311, 24.211], [3.381, 1.059, 20.484], [6.184, 4.908, 19.661], [10.356, 1.046, 20.523], [3.752, 0.083, 15.62], [5.158, 9.043, 19.318], [1.507, 4.164, 24.633], [3.255, 6.565, 22.626], [5.008, 1.355, 24.585], [6.606, 2.412, 18.871], [8.505, 6.603, 24.577], [3.196, 1.284, 17.163], [6.941, 6.416, 20.564], [10.255, 3.84, 22.818], [5.004, 7.975, 23.108], [1.506, 2.726, 23.106], [10.255, 5.312, 24.206], [1.121, 8.124, 16.664], [6.711, 1.237, 20.496], [8.488, 2.415, 20.842], [5.003, 2.724, 23.11], [6.753, 1.317, 22.625], [5.782, 7.355, 15.069], [4.209, 6.495, 14.527], [4.506, 2.725, 16.64], [1.568, 10.465, 20.169], [3.596, 8.347, 14.531], [4.745, 4.414, 14.591], [9.857, 10.396, 18.659], [1.133, 5.999, 16.803], [8.824, 2.16, 16.812], [10.476, 1.281, 17.146], [5.175, 9.177, 15.565], [1.652, 9.491, 15.12], [3.262, 8.37, 19.218], [8.125, 5.989, 13.43], [9.886, 7.918, 18.906], [5.146, 8.751, 17.268], [8.45, 9.123, 19.51], [6.943, 10.27, 19.016], [8.661, 5.314, 20.371], [10.071, 0.349, 15.513], [3.491, 3.957, 12.745], [8.479, 3.656, 18.909], [8.44, 8.574, 12.847], [4.1, 0.285, 18.644]]}, "structure_after_r2SCAN": {"cell_angstrom": [10.5, 10.5, 30.0], "elements": "O Si O Si O O O Si O O Si Si O O Si Si O Si O Si O O O O O O Si O O Si Si O Si O O O O O O O O O Si O Si Si Si Si O O O O O O O O Si Si O O O O Si Si O O Si O O O O Si O O Hf O Hf O O O O O O O Hf Hf O Hf O O O O O O O O O O O Hf O Hf O O O Hf Hf O Hf O Hf O O O O Hf O O O O O Hf Hf Hf O Hf O Hf O O O O O Hf Hf O Hf Hf Hf O Hf O Hf O O Nb O O O O O Eu O Nb Nb Eu O O O O Nb O O O Eu Eu O O", "tags": "100110101110011100010110001110011100100000011001011110001000101100111110121121111111111222122111222222212111222122212121222111112221211222211122111111111111111111111111", "positions_angstrom": [[5.056, 3.158, 11.968], [8.084, 5.656, 6.787], [2.458, 1.23, 7.984], [9.471, 5.323, 13.859], [4.067, 6.127, 10.095], [4.621, 7.228, 5.692], [1.457, 0.594, 10.524], [8.967, 0.831, 7.372], [1.164, 8.582, 13.186], [5.948, 7.81, 10.532], [1.428, 2.052, 11.224], [7.81, 8.662, 6.989], [7.625, 8.585, 8.622], [8.473, 6.956, 10.79], [1.367, 7.152, 12.568], [6.56, 9.109, 9.752], [8.011, 5.58, 8.416], [2.859, 3.557, 5.954], [8.404, 7.239, 6.46], [8.692, 7.143, 12.366], [5.014, 1.647, 7.43], [8.487, 0.777, 12.958], [9.548, 3.868, 13.151], [6.356, 9.006, 6.357], [0.539, 3.223, 8.152], [4.599, 8.04, 8.156], [6.24, 3.395, 10.944], [9.404, 4.598, 10.527], [4.879, 6.292, 12.489], [5.016, 5.669, 6.106], [3.93, 6.607, 8.582], [7.215, 10.022, 10.93], [1.23, 7.388, 9.417], [2.224, 3.002, 10.113], [9.648, 1.973, 6.423], [4.716, 5.544, 7.684], [10.322, 2.329, 11.231], [10.43, 6.488, 9.14], [6.643, 5.344, 6.022], [5.637, 10.237, 8.946], [2.336, 6.854, 8.34], [2.965, 3.714, 7.566], [6.07, 1.26, 8.577], [7.693, 2.935, 11.507], [5.407, 6.332, 10.982], [10.417, 3.417, 6.633], [4.815, 8.59, 6.626], [8.474, 10.038, 11.957], [9.85, 0.458, 8.666], [9.779, 9.84, 11.041], [6.558, 4.781, 16.898], [2.339, 6.124, 13.356], [1.629, 7.114, 10.973], [3.967, 4.629, 5.36], [7.546, 1.38, 7.93], [0.984, 8.976, 9.231], [5.931, 3.967, 15.641], [3.644, 0.997, 6.841], [3.87, 9.921, 6.411], [9.304, 4.615, 6.402], [2.1, 2.326, 12.64], [1.226, 3.705, 5.651], [9.026, 5.893, 9.659], [9.21, 3.414, 11.592], [8.76, 9.914, 6.584], [3.258, 1.998, 5.595], [0.244, 10.266, 9.829], [10.258, 6.476, 12.738], [5.967, 2.433, 9.671], [6.352, 5.032, 10.652], [10.06, 5.499, 15.286], [2.073, 2.758, 8.518], [10.695, 2.804, 18.618], [3.399, 9.55, 22.459], [8.253, 1.536, 14.794], [8.712, 8.24, 20.68], [1.647, 8.436, 22.745], [1.508, 8.289, 20.668], [1.648, 2.861, 20.686], [1.695, 2.843, 16.266], [3.214, 2.89, 18.621], [1.715, 7.195, 18.558], [1.583, 5.64, 20.628], [6.948, 10.66, 15.236], [1.754, 4.273, 19.219], [3.159, 7.1, 20.064], [5.09, 2.913, 20.497], [10.398, 0.523, 23.847], [8.646, 4.62, 24.274], [5.145, 4.62, 24.281], [5.158, 7.9, 20.516], [8.649, 1.815, 24.222], [1.649, 9.874, 24.271], [7.08, 8.23, 18.746], [8.74, 10.826, 20.574], [3.576, 5.36, 19.004], [10.396, 9.55, 22.458], [8.646, 9.872, 24.273], [5.146, 7.063, 24.224], [3.398, 5.77, 23.85], [10.394, 1.773, 22.263], [3.399, 0.52, 23.85], [1.644, 7.064, 24.216], [6.946, 3.03, 14.795], [1.643, 1.816, 24.22], [1.463, 9.278, 18.388], [10.544, 6.837, 20.0], [3.418, 6.455, 15.906], [6.897, 0.521, 23.85], [3.4, 4.3, 22.459], [8.645, 3.185, 22.748], [5.2, 10.794, 20.569], [6.893, 4.301, 22.46], [3.399, 1.774, 22.268], [5.148, 9.871, 24.277], [5.165, 4.002, 18.552], [6.892, 7.024, 22.268], [1.804, 10.94, 17.096], [6.894, 9.552, 22.458], [0.244, 5.276, 18.306], [10.397, 7.023, 22.263], [8.646, 8.436, 22.747], [6.896, 5.769, 23.852], [3.491, 1.456, 20.158], [6.297, 5.296, 19.456], [10.458, 1.532, 20.177], [3.923, 0.565, 15.264], [5.301, 9.473, 19.008], [1.65, 4.622, 24.273], [3.398, 7.024, 22.266], [5.15, 1.814, 24.226], [6.769, 2.758, 18.58], [8.648, 7.062, 24.217], [3.402, 1.708, 16.86], [7.078, 6.854, 20.223], [10.398, 4.298, 22.458], [5.147, 8.433, 22.748], [1.649, 3.185, 22.746], [10.398, 5.77, 23.846], [1.29, 8.604, 16.392], [6.904, 1.62, 20.171], [8.665, 2.851, 20.492], [5.146, 3.183, 22.75], [6.896, 1.775, 22.266], [6.007, 7.762, 14.825], [4.406, 6.851, 14.405], [4.812, 3.118, 16.537], [1.695, 10.931, 19.86], [3.756, 8.71, 14.228], [4.973, 4.766, 14.573], [10.017, 10.852, 18.342], [1.251, 6.424, 16.502], [9.003, 2.602, 16.494], [10.712, 1.772, 16.835], [5.341, 9.615, 15.258], [1.768, 9.958, 14.765], [3.403, 8.839, 18.942], [8.059, 6.04, 13.388], [10.054, 8.328, 18.553], [5.178, 9.159, 16.966], [8.602, 9.536, 19.15], [7.054, 10.678, 18.681], [8.79, 5.823, 19.945], [10.224, 0.764, 15.215], [3.47, 4.06, 12.958], [8.514, 4.186, 18.382], [8.407, 8.634, 12.826], [4.26, 0.718, 18.341]]}, "run_times": ["melt and quench of 2 cells with the learned potential PET-MAD, 64 runs (168 atoms): 2,501 to 6,194 s each on 4 vCPUs (AMD EPYC, Intel Xeon).", "r²SCAN relaxation in VASP, 128 runs (168 atoms): 1,434 to 18,487 s each on 16 vCPUs (AMD EPYC, Intel Xeon).", "HSE06 single point in VASP, 4 runs (168 atoms): 1,682 to 2,807 s each on 16 vCPUs (AMD EPYC, Intel Xeon)."]}